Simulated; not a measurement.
{"formula": "Tl2Zn3Cl8", "space_group": "C2/m", "property": "Bader charges", "method": {"name": "r²SCAN+rVV10, with Bader's analysis of the density", "program": "our DFT code", "known_error": "In our tests on over 100 crystals, our DFT code's and VASP's mean charges of an element differed by 0.01 e in the median, and by about 0.3 e at most, in perchlorates, where our DFT code's match a calculation with all the electrons."}, "notes": ["A Bader charge is not an oxidation state: in a salt it's usually smaller, and in an alloy it also counts how the atoms share the space.", "Our own script averages the atoms' charges, and gives any maximum of the density on a bond between two like atoms of a non-metal or metalloid to those atoms.", "The values leave out spin–orbit coupling.", "The remaining notes are on the crystal's structure and ground state.", "Without spin–orbit coupling, the gap in r²SCAN+rVV10 of a halide of Tl or Pb is typically about 10% too narrow.", "With spin–orbit coupling a gap in r²SCAN+rVV10 is usually too narrow, so it needn't be nearer the real one than the gap without."], "values": {"mean_charges_e": {"Tl": 0.79, "Zn": 1.19, "Cl": -0.64}, "mean_basin_volumes_Å3": {"Tl": 31.9, "Zn": 11.9, "Cl": 30.8}}, "structure": {"cell": {"a": 14.921, "b": 8.967, "c": 5.857, "beta": 113.73}, "sites": [["Tl", "4i", 0.2648, 0, 0.6169], ["Zn", "2a", 0, 0, 0], ["Zn", "4h", 0, 0.32, 0.5], ["Cl", "4i", 0.1311, 0, 0.9065], ["Cl", "4i", 0.3985, 0, 0.2261], ["Cl", "8j", 0.0894, 0.2144, 0.3202]], "relaxed_in": "r²SCAN+rVV10", "starting_structure": "a calculated one from the Alexandria database"}, "ground_state": {"method": "r²SCAN+rVV10", "program": "our DFT code", "energy_above_hull_meV_per_atom": 55, "magnetic_order": "none"}, "notes_on_the_results": {"notes": ["The basins leave out 4% of the cell, where the density is under 0.001 electrons per bohr³."]}, "run_times": {"this_property": ["Our DFT code, r²SCAN+rVV10 single point with Bader charges (13 atoms, 135 k-points): 14 s on 16 vCPUs (Intel Xeon)."]}}